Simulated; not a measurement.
{"formula": "Y4AuTeS2", "space_group": "P2/m", "property": "optical response and colour of a metal", "method": {"name": "r²SCAN", "program": "dft", "known_error": "In our tests on 21 metals, its reflectance near 633 nm missed the measured one by 4 percentage points in the median, but by 19 to 28 in copper, TiN and AuAl₂, and in an earlier test by 38 in VN."}, "notes": ["The spectrum is that of independent particles, without local fields or spin–orbit coupling. The free electrons' damping isn't calculated, but taken as 0.1 eV. The transitions between bands are smeared by 0.1 eV, and their lifetimes, which would smooth peaks and dips, are left out.", "A reflectance is a flat surface's at normal incidence, and the colour is that of its mirror reflection in daylight. They and ε are means over polarisations. The film is free-standing and has that mean ε, and the sunlight is AM1.5G. The sphere is far smaller than the wavelength, and a value for a range is a mean over photon energy.", "The lowest plasmon is taken as the first energy at which ε₁ rises through zero with an ε₂ under 2, or under 5 if that zero is sharp. The strongest peak of energy loss can lie far higher. Over 8 eV ε₁ often grazes zero, so the plasmon can be many eV wide, and another zero could have counted. Its energy hasn't been tested against measurement."], "values": {"unscreened_plasma_energy_of_free_electrons_eV": 2.98, "least_unscreened_plasma_energy_over_polarisations_eV": 2.34, "polarisation_of_plasmon_and_onset": "in the direction in which the crystal conducts best", "lowest_plasmon_eV": 15.57, "interband_onset_eV": null, "reflectance_percent": {"450 nm": 29, "550 nm": 39, "633 nm": 50, "650 nm": 53}, "permittivity_at_633_nm": {"ε1": -3.3, "ε2": 8.2}, "interband_ε2": {"0.5 eV": 36, "0.75 eV": 30, "1 eV": 29, "1.25 eV": 20, "1.5 eV": 15, "2 eV": 7.7, "3 eV": 4.3, "5 eV": 6.2}, "plasmonic_quality_−ε1/ε2_at_633_nm": 0.41, "colour_CIELAB": {"L*": 70, "a*": 4, "b*": 14, "C*": 14}, "sunlight_absorbed_by_an_opaque_piece_percent": 50, "daylight_through_a_10_nm_film_percent": 50, "width_of_hyperbolic_range_eV": 0.0, "absorption_of_a_small_sphere_in_water_um2_per_um3": {"400 to 700 nm": 31, "700 to 1350 nm": 8.1}, "mean_interband_ε2_from_800_to_2500_nm": 25}, "structure": {"cell": {"a": 7.033, "b": 3.981, "c": 7.296, "beta": 107.97}, "sites": [["Y", "2m", 0.2276, 0, 0.721], ["Y", "2n", 0.245, 0.5, 0.2669], ["Au", "1a", 0, 0, 0], ["Te", "1e", 0.5, 0.5, 0], ["S", "1f", 0, 0.5, 0.5], ["S", "1g", 0.5, 0, 0.5]], "relaxed_in": "r²SCAN", "starting_structure": "a calculated one from the Alexandria database"}, "ground_state": {"method": "r²SCAN", "program": "dft", "energy_above_hull_meV_per_atom": 69, "magnetic_order": "none"}, "notes_on_the_results": {"notes": ["The free electrons' plasma energy is 2.98 eV (3.3 perpendicular to the bc plane, 3.2 along b and 2.3 along c). The plasmon is given for light polarised in the direction in which the crystal conducts best. That polarisation's ε₁ first rises through zero at 0.94 eV, but with an ε₂ of 20 that is too damped to count as a plasmon. The lowest zero that is sharp, or has little loss, is the plasmon at 15.57 eV.", "Up to 8 eV, the mean ε₂ of the transitions between bands has a local peak of 8.4 at 5.5 eV. For light polarised in the direction in which the crystal conducts best, the ε₂ of the transitions between bands is already over 1 at 0.3 eV, the lowest energy that is looked at, so no onset is given. A clear window, in which it stays under 1 just above the plasmon, is looked for only where the plasmon lies under 5 eV.", "At 633 nm, by axis, ε is −4.6 + 6.6i along b, −4.0 + 9.0i at 31° from a and −1.3 + 8.9i at 49° from c. Depending on the polarisation, the reflectance runs from 44 to 55%, a contrast of 11 points.", "Between 0.5 and 5 eV, a small sphere of it in water absorbs with its most prominent peak at 2.67 eV, where its cross-section for each volume is 36 μm² per μm³ and ε is −0.63 + 5.2i for the polarisation that absorbs most. The sphere's plasmon needs ε₁ near −3.5 and a small ε₂.", "From 2.12 eV to 2.92 eV, ε₁ is negative for one polarisation and positive for another, and that is the widest of several such stretches. But to count as hyperbolic it has to be larger in size than ε₂ in both, and no such range is 0.05 eV wide. Within that stretch it comes nearest at 2.66 eV, where ε is −1.2 + 5.9i at 44° from a and 0.87 + 4.2i along b."]}, "run_times": {"this_property": ["r²SCAN single point with independent-particle optics (8 atoms, 300 k-points, 150-point k-mesh for the optics, 122 bands, k·p interpolation between the k-points): 82 s on 4 vCPUs (Intel Xeon)."]}}